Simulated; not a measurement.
{"property": "how strain changes a hop's barrier", "host": "fluorite-type CoSi2", "formula": "CoSi2", "defect": "Pd on a site of Co paired with a vacancy of Co", "symbol": "Pd_Co–v_Co", "method": "Plane-wave PAW DFT, in a supercell of 96 sites with 5×5×5 k-points, Methfessel–Paxton smearing of 0.2 eV and the defect's own symmetry, at 0 K and without vibrations, dispersion or spin–orbit coupling. The starts are the lowest form and the highest saddle of the lowest path for long-range travel that a search with elastic bands had found in r²SCAN, without strain and with an older build. That path keeps the vacancy within 5.2 Å of the guest. PBEsol relaxed the atoms to 0.005 eV/Å without strain, and to 0.01 at each strain of the series. The saddle, to twice those forces, came from a minimum-mode search on 2×2×2 k-points that tested its curvature and order once but not its ends, and was mostly followed by relaxations across that mode and our own Newton steps along it. r²SCAN and RPBE each moved the atoms again, without strain. Each method has its own lattice and elastic constants, and its cutoff's middle is 390 eV in PBEsol, 570 eV in r²SCAN and 390 eV in RPBE. Each relaxed cell was searched for lower electronic states of that symmetry. A strained one starts from the unstrained structure and magnetic order, so another form may come lower under strain. Dipoles come from the stress less the perfect supercell's, averaged over the defect's own symmetry.", "known_error": "This kind missed its check against measurements. The main methods missed five measured migration volumes, all small and four of them in metals, by 93% of their mean size on average, and one in its sign. PBEsol came within 15% on average of ten activation volumes of diffusion in Cu, Ag, Au and Al, but those are mostly the vacancy's formation. Five interstitials' anisotropies at rest in bcc metals came within 4% on average, though four were measured only as one range. No compound or saddle's anisotropy was checked. The k-mesh suits the barrier and the migration volume, in which its error mostly cancels, but is coarse for each state's own relaxation volume and dipole. ", "definitions": "Strain and stress are positive in tension. The conventional cell's a lies along x and its b in the plane of x and y, and tensors are listed as xx, yy, zz, yz, xz and xy. The elastic dipole is minus the formation energy's slope in the strain, with the atoms' chemical potentials fixed. The relaxation volume is that energy's slope in the pressure, where 1 Å³ is 6.24 meV/GPa. It's the crystal's change of volume at a fixed number of sites. An atom's listed neighbours are only its nearest, and may leave out bonds that are over about a tenth longer. So these volumes and the series leave out the new site that a vacancy's atom may take elsewhere, which its formation volume and enthalpy would include. The barrier is the saddle's energy over the lowest form's, which needn't lie beside it, and leaves out the defect's formation. The migration dipole is the saddle's less the mean over the lowest form's orientations, and a positive migration volume means that pressure raises the barrier. Under biaxial strain the crystal is a film on the named plane with a free face, and under uniaxial stress a bar along the named direction with free sides, both by linear elasticity. Slopes are for the printed orientation under each equivalent plane or direction. The series takes at each sign the one that lowers the energy most, as if the defect could turn, and does so for the form and the saddle separately, so it gives the easiest copy of this hop, which needn't be enough for long-range travel. The barrier's slopes hold only while a strain splits the lowest form's orientations by less than kT.", "notes": [], "host_crystal": {"space_group": "Fm-3m", "a_b_c_Å": {"PBEsol": [5.312, 5.312, 5.312], "r²SCAN": [5.315, 5.315, 5.315], "RPBE": [5.391, 5.391, 5.391]}, "volume_per_atom_Å3": {"PBEsol": 12.49, "r²SCAN": 12.51, "RPBE": 13.05}, "bulk_modulus_GPa": {"PBEsol": 194, "r²SCAN": 197, "RPBE": 171}, "elastic_constants_in_PBEsol_GPa": {"C11": 263, "C12": 160, "C44": 96}}, "lowest_form": {"structure_in_PBEsol": {"point_group_within_0.04_Å": "mm2", "in_words": "One Pd has 8 Si at 2.43 to 2.46 Å, and lies on a site of Co, which in the perfect crystal has 8 neighbours at a mean 2.30 Å. A site of Co, which in the perfect crystal has 8 neighbours at a mean 2.30 Å, is empty, with 8 Si at 2.11 to 2.29 Å from its middle.", "nearest_atoms_Å": ["Pd 1.30 -1.30 0.00", "Si -0.14 0.14 -1.32", "Si -0.14 0.14 1.32", "Si -2.60 2.60 1.31", "Si -2.60 2.60 -1.31", "Si -2.64 0.00 1.32", "Si 0.00 2.64 1.32", "Si 0.00 2.64 -1.32", "Si -2.64 0.00 -1.32", "Si 2.77 0.05 1.41", "Si -0.05 -2.77 -1.41", "Si 2.77 0.05 -1.41", "Si -0.05 -2.77 1.41", "Si 2.74 -2.74 1.39", "Si 2.74 -2.74 -1.39"]}, "Bader_charges_and_volumes_in_PBEsol": "Pd -1.40 e and 18.7 Å³; the perfect host's Co -1.17 e and 13.5 Å³; the perfect host's Si +0.58 e and 12.0 Å³", "elastic_dipole_eV": {"PBEsol": [4.4, 4.4, 2.6, 0.0, 0.0, -0.2], "r²SCAN": [5.2, 5.2, 3.6, 0.0, 0.0, -0.2], "RPBE": [4.0, 4.0, 2.0, 0.0, 0.0, -0.3]}, "relaxation_volume_Å3": {"PBEsol": 3.1, "r²SCAN": 3.8, "RPBE": 3.1}}, "saddle": {"structure_in_PBEsol": {"point_group_within_0.04_Å": "1", "in_words": "One Pd has 4 Si at 2.31 to 2.44 Å and 1 Co at 2.52 Å, and lies 0.96 Å from a site of Si, which in the perfect crystal has 4 neighbours at a mean 2.30 Å. One Si has 7 Si at 2.38 to 2.59 Å and 1 Pd at 2.42 Å, and lies 0.20 Å from a site of Co, which in the perfect crystal has 8 neighbours at a mean 2.30 Å. One Co lies between the sites, with 7 Si at 2.30 to 2.49 Å, 2 Co at 2.49 to 2.53 Å and 1 Pd at 2.52 Å. A site of Co, which in the perfect crystal has 8 neighbours at a mean 2.30 Å, is empty, with 1 Pd at 1.37 Å and 7 Si at 2.25 to 2.46 Å from its middle. A site of Co, which in the perfect crystal has 8 neighbours at a mean 2.30 Å, is empty, with 7 Si at 2.14 to 2.35 Å and 1 Pd at 2.84 Å from its middle.", "nearest_atoms_Å": ["Si -1.87 1.34 -1.12", "Co 0.74 -1.23 1.55", "Pd -0.19 -0.34 -0.61", "Si -0.52 2.77 0.22", "Si 1.99 0.25 0.18", "Si -0.62 2.74 2.74", "Si -0.68 0.19 2.72", "Si 1.93 0.14 -2.51", "Si 1.98 2.76 2.74", "Si 1.97 -2.54 -2.54", "Si 2.01 2.77 0.14", "Si 2.05 0.16 2.82", "Si 2.07 -2.61 2.83", "Si -0.67 0.11 -2.82", "Si -0.70 -2.53 -2.56", "Si -0.72 -2.60 2.81", "Si 2.05 -2.60 0.10", "Si -0.74 -2.62 0.10", "Si -3.40 0.02 0.19", "Co 0.68 -1.21 4.04"]}, "Bader_charges_and_volumes_in_PBEsol": "Pd -0.80 e and 18.4 Å³; Si -0.28 e and 14.7 Å³; Co -0.37 e and 10.6 Å³", "elastic_dipole_eV": {"PBEsol": [4.1, 5.1, 10.3, -2.8, 3.3, 1.9], "r²SCAN": [4.8, 6.5, 11.8, -3.3, 3.0, 1.8], "RPBE": [4.4, 5.4, 10.4, -2.9, 2.8, 1.5]}, "relaxation_volume_Å3": {"PBEsol": 5.4, "r²SCAN": 6.2, "RPBE": 6.3}}, "hop": {"largest_moves_between_its_ends": "Pd by (-1.2, 1.4, 1.1) Å and Si by (-1.2, 1.1, -1.3) Å", "barrier_eV": {"PBEsol": 2.43, "r²SCAN": 2.6, "RPBE": 2.25}, "migration_dipole_eV": {"PBEsol": [0.3, 1.3, 6.5, -2.8, 3.3, 1.9], "r²SCAN": [0.1, 1.8, 7.1, -3.3, 3.0, 1.8], "RPBE": [1.1, 2.0, 7.0, -2.9, 2.8, 1.5]}, "migration_volume_Å3": {"PBEsol": 2.2, "r²SCAN": 2.4, "RPBE": 3.2}, "slopes_of_the_barrier": {"meV_per_%_of_biaxial_strain": {"(0 0 1)": {"PBEsol": 64, "r²SCAN": 67, "RPBE": 57}, "(0 1 0)": {"PBEsol": -52, "r²SCAN": -51, "RPBE": -56}, "(1 0 0)": {"PBEsol": -75, "r²SCAN": -88, "RPBE": -77}}, "meV_per_%_of_strain_under_uniaxial_stress": {"[1 0 0]": {"PBEsol": 27, "r²SCAN": 32, "RPBE": 24}, "[0 1 0]": {"PBEsol": 13, "r²SCAN": 9, "RPBE": 11}, "[0 0 1]": {"PBEsol": -59, "r²SCAN": -64, "RPBE": -58}}}, "classical_rates_with_an_assumed_prefactor_of_1e13_per_s": {"at_400_°C": {"log10_of_hops_per_s": {"PBEsol": -5.2, "r²SCAN": -6.5, "RPBE": -3.9}, "factor_at_1_GPa_of_pressure": {"PBEsol": 0.79, "r²SCAN": 0.77, "RPBE": 0.71}, "range_of_the_methods_in_decades": 2.6}}}, "agreement_of_the_methods": "Each of the defect's volumes and slopes has 3 methods. Of the 9 that aren't close to zero, they agree on every sign, and their range is a median 15% of the largest size.", "series_in_PBEsol": {"hydrostatic_pressure": {"volume_change_%": [-1.5, 0.0, 1.5], "pressure_GPa": [3.02, 0.0, -2.81], "lowest_form": {"mean_distance_from_Pd_to_its_8_nearest_Si_Å": [2.431, 2.444, 2.457], "mean_distance_from_an_empty_site_of_Co_to_its_neighbours_Å": [2.216, 2.236, 2.256]}, "saddle": {"mean_distance_from_Pd_to_its_4_nearest_Si_Å": [2.384, 2.394, 2.404], "mean_distance_from_an_empty_site_of_Co_to_its_neighbours_less_any_that_has_left_its_site_Å": [2.259, 2.277, 2.296]}, "barrier_eV": [2.465, 2.428, 2.383]}, "biaxial_strain_on_(0 0 1)_unless_another_is_named": {"strain_%": [-2.0, -1.0, 0.0, 1.0, 2.0], "stress_GPa": [-4.57, -2.27, 0.0, 2.28, 4.63], "volume_change_per_unit_strain": 0.78, "lowest_form": {"plane": ["(0 1 0)", "(0 1 0)", null, "(0 0 1)", "(0 0 1)"], "mean_distance_from_Pd_to_its_8_nearest_Si_Å": [2.437, 2.439, 2.444, 2.454, 2.464], "mean_distance_from_an_empty_site_of_Co_to_its_neighbours_Å": [2.21, 2.222, 2.236, 2.238, 2.245]}, "saddle": {"plane": ["(0 0 1)", "(0 0 1)", null, "(1 0 0)", "(1 0 0)"], "mean_distance_from_Pd_to_its_4_nearest_Si_Å": [2.385, 2.389, 2.394, 2.4, 2.406], "mean_distance_from_an_empty_site_of_Co_to_its_neighbours_less_any_that_has_left_its_site_Å": [2.261, 2.269, 2.277, 2.29, 2.303]}, "barrier_eV": [2.386, 2.392, 2.428, 2.392, 2.376]}, "uniaxial_stress_along_[1 0 0]_unless_another_is_named": {"strain_%": [-1.0, 0.0, 1.0], "stress_GPa": [-1.47, 0.0, 1.36], "volume_change_per_unit_strain": 0.24, "lowest_form": {"direction": ["[0 0 1]", null, "[1 0 0]"], "mean_distance_from_Pd_to_its_8_nearest_Si_Å": [2.444, 2.444, 2.447], "mean_distance_from_an_empty_site_of_Co_to_its_neighbours_Å": [2.228, 2.236, 2.236]}, "saddle": {"direction": ["[1 0 0]", null, "[0 0 1]"], "mean_distance_from_Pd_to_its_4_nearest_Si_Å": [2.393, 2.394, 2.396], "mean_distance_from_an_empty_site_of_Co_to_its_neighbours_less_any_that_has_left_its_site_Å": [2.276, 2.277, 2.281]}, "barrier_eV": [2.425, 2.428, 2.383]}}, "run_times": ["PBEsol relaxation and search for lower states of the perfect supercell, in the DFT code (96 atoms): 67 s on 16 vCPUs (AMD EPYC).", "PBEsol relaxation and search for lower states, in the DFT code (95 atoms): 366 s on 16 vCPUs (AMD EPYC).", "PBEsol relaxations and searches for lower states under strain of the perfect supercell, in the DFT code, 6 runs (96 atoms): 113 to 405 s each on 16 vCPUs (AMD EPYC).", "PBEsol relaxations and searches for lower states under strain, in the DFT code, 3 runs (95 atoms): 804 to 2,114 s each on 16 vCPUs (Intel Xeon).", "PBEsol saddle search, in the DFT code (95 atoms): 261 s on 16 vCPUs (Intel Xeon).", "PBEsol saddle search and search for lower states, in the DFT code, in which at least one calculation stopped for want of memory (95 atoms): 479 s on 16 vCPUs (Intel Xeon).", "PBEsol saddle search and search for lower states, in the DFT code (95 atoms): 630 s on 32 vCPUs (Intel Xeon).", "PBEsol saddle searches and searches for lower states under strain, in the DFT code, in which at least one calculation stopped for want of memory, 3 runs (95 atoms): 487 to 717 s each on 16 vCPUs (AMD EPYC, Intel Xeon).", "PBEsol saddle searches and searches for lower states under strain, in the DFT code, 3 runs (95 atoms): 567 to 1,323 s each on 32 vCPUs (AMD EPYC, Intel Xeon).", "r²SCAN relaxation and search for lower states of the perfect supercell, in the DFT code (96 atoms): 124 s on 16 vCPUs (AMD EPYC).", "r²SCAN relaxation and search for lower states, in the DFT code (95 atoms): 621 s on 16 vCPUs (AMD EPYC).", "r²SCAN saddle search and search for lower states, in the DFT code, in which at least one calculation stopped for want of memory (95 atoms): 834 s on 16 vCPUs (AMD EPYC).", "r²SCAN saddle search and search for lower states, in the DFT code (95 atoms): 1,132 s on 32 vCPUs (AMD EPYC).", "RPBE relaxation and search for lower states of the perfect supercell, in the DFT code (96 atoms): 47 s on 16 vCPUs (AMD EPYC).", "RPBE relaxation and search for lower states, in the DFT code (95 atoms): 262 s on 16 vCPUs (AMD EPYC).", "RPBE saddle search and search for lower states, in the DFT code, in which at least one calculation stopped for want of memory (95 atoms): 335 s on 16 vCPUs (AMD EPYC).", "RPBE saddle search and search for lower states, in the DFT code (95 atoms): 1,301 s on 32 vCPUs (Intel Xeon)."]}